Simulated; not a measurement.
{"series": "Mn on Zn's site in ordered InGaZnO4, at each charge, as a scatterer of heat", "what_changes": "the charge", "about": "These values are gathered from the members' own records, and the series may have further members that aren't given here. A pair of members is compared in the methods that have both. The methods disagree on it if two put it in opposite orders, each by more than any stated margin, and it's otherwise too close to tell if one is within that margin. Signs are counted likewise. A percentage is null where the mean size is within the margin. Agreement between methods doesn't show that they're right.", "quantities": [{"quantity": "the thermal resistivity that 1e20 defects per cm³ add at 300 K, in m K/kW", "methods_and_checks": ["Each value is from VASP's force constants in that method, our T-matrix for one defect, and phono3py's Boltzmann equation, with our own sum over the three lowest branches. HSE06 and PBEsol take part of their force constants from r²SCAN, so the three aren't independent. Scattering by free carriers is left out, and for dopants that give them the measured added resistivity is typically four times r²SCAN's. For other impurities r²SCAN's is typically off by a factor of 1.6, either way. Both missed our pass mark of 1.5. Defects nearly always lower the conductivity, so the tally of signs says little here."], "members": [{"member": "a charge of +3", "r²SCAN": 20.1, "HSE06": 21.1, "PBEsol": 18.1}, {"member": "a charge of +1", "r²SCAN": 3.91, "HSE06": 3.91, "PBEsol": 4.75}], "agreement": {"all methods": {"on_each_member's_sign": {"agree": 2, "disagree": 0}, "on_each_pair's_order": {"agree": 1, "disagree": 0}}, "HSE06 against r²SCAN": {"on_each_member's_sign": {"agree": 2, "disagree": 0}, "on_each_pair's_order": {"agree": 1, "disagree": 0}, "mean_difference": 0.5, "mean_absolute_difference_as_percent_of_the_mean_size": 4.2, "mean_absolute_difference_in_changes_between_members_as_percent_of_their_mean_size": 6.2}, "PBEsol against r²SCAN": {"on_each_member's_sign": {"agree": 2, "disagree": 0}, "on_each_pair's_order": {"agree": 1, "disagree": 0}, "mean_difference": -0.58, "mean_absolute_difference_as_percent_of_the_mean_size": 11.8, "mean_absolute_difference_in_changes_between_members_as_percent_of_their_mean_size": 17.5}}}, {"quantity": "the fall in the conductivity, as a mean over directions, at 300 K with 1e20 defects per cm³, in per cent", "methods_and_checks": ["Each value is from VASP's force constants in that method, our T-matrix for one defect, and phono3py's Boltzmann equation, with our own sum over the three lowest branches. HSE06 and PBEsol take part of their force constants from r²SCAN, so the three aren't independent. Scattering by free carriers is left out, and for dopants that give them the measured added resistivity is typically four times r²SCAN's. For other impurities r²SCAN's is typically off by a factor of 1.6, either way. Both missed our pass mark of 1.5. Defects nearly always lower the conductivity, so the tally of signs says little here."], "members": [{"member": "a charge of +3", "r²SCAN": 33.2, "HSE06": 35.0, "PBEsol": 29.7}, {"member": "a charge of +1", "r²SCAN": 8.8, "HSE06": 9.1, "PBEsol": 10.0}], "agreement": {"margin": 1.0, "all methods": {"on_each_member's_sign": {"agree": 2, "disagree": 0}, "on_each_pair's_order": {"agree": 1, "disagree": 0}}, "HSE06 against r²SCAN": {"on_each_member's_sign": {"agree": 2, "disagree": 0}, "on_each_pair's_order": {"agree": 1, "disagree": 0}, "mean_difference": 1.05, "mean_absolute_difference_as_percent_of_the_mean_size": 5.0, "mean_absolute_difference_in_changes_between_members_as_percent_of_their_mean_size": 6.1}, "PBEsol against r²SCAN": {"on_each_member's_sign": {"agree": 2, "disagree": 0}, "on_each_pair's_order": {"agree": 1, "disagree": 0}, "mean_difference": -1.15, "mean_absolute_difference_as_percent_of_the_mean_size": 11.2, "mean_absolute_difference_in_changes_between_members_as_percent_of_their_mean_size": 19.3}}}, {"quantity": "the guest's mean stiffness against being moved alone, as a change in per cent from that of the atom that it replaces", "methods_and_checks": ["Each value is from VASP's force constants in that method, our T-matrix for one defect, and phono3py's Boltzmann equation, with our own sum over the three lowest branches. HSE06 and PBEsol take part of their force constants from r²SCAN, so the three aren't independent. Scattering by free carriers is left out, and for dopants that give them the measured added resistivity is typically four times r²SCAN's. For other impurities r²SCAN's is typically off by a factor of 1.6, either way. Both missed our pass mark of 1.5."], "members": [{"member": "a charge of +3", "r²SCAN": 251.0, "HSE06": 263.0, "PBEsol": 250.0}, {"member": "a charge of +1", "r²SCAN": 55.0, "HSE06": 56.0, "PBEsol": 52.0}], "agreement": {"margin": 2.0, "all methods": {"on_each_member's_sign": {"agree": 2, "disagree": 0}, "on_each_pair's_order": {"agree": 1, "disagree": 0}}, "HSE06 against r²SCAN": {"on_each_member's_sign": {"agree": 2, "disagree": 0}, "on_each_pair's_order": {"agree": 1, "disagree": 0}, "mean_difference": 6.5, "mean_absolute_difference_as_percent_of_the_mean_size": 4.2, "mean_absolute_difference_in_changes_between_members_as_percent_of_their_mean_size": 5.6}, "PBEsol against r²SCAN": {"on_each_member's_sign": {"agree": 2, "disagree": 0}, "on_each_pair's_order": {"agree": 1, "disagree": 0}, "mean_difference": -2.0, "mean_absolute_difference_as_percent_of_the_mean_size": 1.3, "mean_absolute_difference_in_changes_between_members_as_percent_of_their_mean_size": 1.0}}}]}